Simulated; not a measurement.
{"formula": "Ti6Ni16Si7", "space_group": "Fm-3m", "property": "dilute substitutional solute", "of": {"solute": "Sc"}, "method": {"name": "r²SCAN supercell, relaxed in a fixed cell and corrected for its strain", "program": "dft", "known_error": "In pure non-magnetic metals, plain r²SCAN missed 22 measured heats of solution by 0.13 eV on average and up to 0.5, 32 changes of volume by 0.6 Å³ and up to 3.8, with transition metals' the worst, and 18 bindings with a vacancy by 0.07 eV and up to 0.2, and all three heats at saturation were 0.3 to 0.7 eV too high; no compound was checked."}, "notes": ["One atom of Sc took the place of one of Ti or Ni or Si in a supercell of 116 atoms that repeats every 11.1 Å, and the atoms were relaxed in the fixed cell. Each of five unlike sites was calculated.", "An element's sites are numbered in the order in which the structure lists them."], "structure": {"cell": {"a": 11.086}, "sites": [["Ti", "24e", 0.2978, 0, 0], ["Ni", "32f", 0.1178, 0.1178, 0.1178], ["Ni", "32f", 0.3339, 0.3339, 0.3339], ["Si", "4a", 0, 0, 0], ["Si", "24d", 0, 0.25, 0.25]], "relaxed_in": "r²SCAN", "starting_structure": "a calculated one from the Materials Project"}, "values": {"replaces": "Ti", "heat_of_solution_from_its_element_eV": -1.75, "chemical_potential_of_the_replaced_atom_for_that_heat_from_its_element_eV": -1.59, "heat_of_solution_at_saturation_eV": 0.05, "change_of_volume_Å3_per_solute_atom": 3.7}, "ground_state": {"method": "r²SCAN", "program": "dft", "energy_above_hull_meV_per_atom": 0, "magnetic_order": "none"}, "notes_on_the_results": {"notes": ["Its heat of solution on Ti is −1.75 eV, counted from hcp Sc (space group P6_3/mmc, ferromagnetic in r²SCAN, unlike the real metal; the moments lower that metal by about 40 meV per Sc atom), so dissolving it gives off heat. That is for the growth of the host that favours the solute most, with a chemical potential, counted from the element at 0 K, of −1.59 eV for Ti, in equilibrium with solid Ni₂Si from the Materials Project and solid Ni₃Si from the Materials Project. The heat would be 1.19 eV on Ni1, 1.36 eV on Si1, 1.41 eV on Si2 and 2.15 eV on Ni2, in the growth that favours each. So those differences needn't be site preferences. The Sc prefers the site of Ti to that of Ni1 by 3.24 eV where the host is grown poorest in Ti, the site of Ti to that of Ni1 by 2.75 eV where it is poorest in Ni, and the site of Ti to that of Ni1 by 2.13 eV where it is poorest in Si. At saturation the heat on Ti is 0.05 eV, with chemical potentials, counted from the elements at 0 K, of −0.92 eV for Sc and −0.71 eV for Ti, in equilibrium with solid Sc₆Ni₁₆Si₇ from the Materials Project. The higher the heat at saturation, the less dissolves.", "With the Sc on Ti, relaxing moves the nearest atoms: 8 Ni by 0.03 Å outwards; 4 Si by 0.02 Å outwards. The Sc ends 0.04 Å off the site, and as nearest neighbours has 8 Ni at 2.67 to 2.78 Å, 4 Si at 2.85 Å and 4 Ti at 3.17 Å. By the cell's stress and the host's bulk modulus, each atom of Sc would swell the crystal by 3.7 Å³, or 31% of a mean atom's volume. The Sc has next to no moment.", "On Ni1 the Sc would change the volume by +11.4 Å³, and has 4 Si at 2.49 to 2.62 Å, 6 Ni at 2.55 to 2.58 Å and 3 Ti at 2.90 Å. On Si1 it would change the volume by +9.5 Å³, and has 8 Ni at 2.36 Å. On Si2 it would change the volume by +9.5 Å³, and has 8 Ni at 2.36 to 2.53 Å. On Ni2 it would change the volume by +12.9 Å³, and has 3 Si at 2.49 Å, 6 Ni at 2.50 to 2.57 Å and 3 Ti at 2.83 Å.", "No site between the atoms was calculated. Each cell was relaxed again after the Sc had been pushed 0.3 Å off its place, so that no symmetry could hold it. That gained no more than 0.02 eV. A lower form may still have been missed. Zero-point motion and the entropy of vibrations are left out."]}, "run_times": {"this_property": ["Choice of a supercell, 2 runs: 1 to 2 s each on 16 vCPUs (AMD EPYC).", "r²SCAN single point (29 atoms, 432 k-points): 45 s on 4 vCPUs (Intel Xeon Platinum 8375C).", "r²SCAN single point, 12 runs: from 12 s (29 atoms, 432 k-points) to 6.4 min (116 atoms, 108 k-points) on 16 vCPUs, summing to 33 min.", "r²SCAN relaxation in a fixed cell, 15 runs (116 atoms, 3×3×3 k-mesh): from 43 s (5 steps) to 11 min (6 steps) on 16 vCPUs, summing to 68 min.", "Together these used 27 vCPU-hours.", "Its runs, timed or not, include those on the perfect crystal, but not any shared ones behind its elements' energies and its competing phases."]}}